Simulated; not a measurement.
{"formula": "Fe2(SO4)3", "space_group": "R-3", "property": "band gap and magnetic moments under pressure", "method": {"name": "r²SCAN+U (U = 2.5 eV on Fe), from cells of slightly less and more volume with the shape and atoms relaxed, at 0 K", "program": "dft", "known_error": "In our tests of r²SCAN on nine mostly stiff crystals without moments, the gap's dE/d ln V was on average 1.0 eV from the measured one and its dE/dP 7 meV per GPa, though a soft crystal's error per GPa can be many times that, and those tests say nothing of a magnet's slopes."}, "notes": ["The remaining notes are on the crystal's structure and ground state.", "In our tests on oxides, the gap in r²SCAN with a U missed measured ones by 0.5 eV on average, and was about as often too wide as too narrow.", "r²SCAN+U can choose the wrong magnetic order, or give one to a crystal that really has none."], "structure": {"cell": {"a": 8.248, "c": 22.404}, "sites": [["Fe", "6c", 0, 0, 0.1443], ["Fe", "6c", 0, 0, 0.3498], ["S", "18f", 0.0027, 0.2904, 0.7493], ["O", "18f", 0.0113, 0.8051, 0.1939], ["O", "18f", 0.0335, 0.2069, 0.0899], ["O", "18f", 0.083, 0.2258, 0.7023], ["O", "18f", 0.0829, 0.2294, 0.3995]], "relaxed_in": "r²SCAN+U (U = 2.5 eV on Fe)", "starting_structure": "a measured one from the Crystallography Open Database"}, "values": {"gap_slope_with_pressure_meV_per_GPa": 38.3, "gap_slope_with_log_volume_eV": -1.97, "least_direct_gap_slope_with_log_volume_eV": -2.0, "log_moment_slope_with_log_volume": -0.01, "hydrostatic_bulk_modulus_GPa": 51.4}, "ground_state": {"method": "r²SCAN+U", "program": "dft", "energy_above_hull_meV_per_atom": 0, "band_gap_eV": 2.58, "magnetic_order": "ferrimagnetic"}, "notes_on_the_results": {"notes": ["With 2% less and more volume (steps of 0.02 in ln V), and the shape and atoms relaxed, in the same magnetic order, the pressure changes by +1.07 and −0.98 GPa, which is a bulk modulus of 51.4 GPa. Each 1% of volume changes a by 0.38% and c by 0.23%.", "The r²SCAN+U gap changes by +36 meV when squeezed and by −43 meV when stretched, so dE/d ln V is −1.97 eV and dE/dP is 38.3 meV per GPa.", "The least direct gap changes by +38 meV when squeezed and by −43 meV when stretched, so its dE/d ln V is −2.00 eV and its dE/dP is 38.9 meV per GPa.", "The integral of the spin density's size, which is 0.57 μB per atom, changes by +0.02% when squeezed and by −0.02% when stretched, so d ln m/d ln V is −0.01.", "The remaining notes are on the crystal's structure and ground state.", "Its opposed Fe moments are equal, as in an antiferromagnet, and it counts as ferrimagnetic only because no symmetry relates their sites."]}, "run_times": {"this_property": ["r²SCAN+U relaxation in a fixed cell, 5 runs (34 atoms, 98 k-points, spin-polarised): from 29 s (3 steps) to 44 s (6 steps) on 16 vCPUs (AMD EPYC), summing to 3.2 min.", "r²SCAN+U single point with band energies, 3 runs (34 atoms, 98 k-points, spin-polarised): from 16 s (bands at 35 k-points) to 27 s (bands at 33 k-points) on 16 vCPUs (AMD EPYC), summing to 64 s.", "Together these used 69 vCPU-minutes."]}}